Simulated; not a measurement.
{"material": "amorphous SiO₂/largely crystalline HfO₂ with an oxide layer of 50% Ac and 50% Ce, at 3.6×10¹⁴ cations/cm²", "family": "thinner and thicker dipole layers between amorphous silica and largely crystalline hafnia", "design": {"dopant": "Ce", "codopant": "Ac", "share": 50, "cations": 4}, "added_cations_1e14_per_cm2": {"Ac": 1.81, "Ce": 1.81}, "method": "Learned potentials made this structure. NEP89 quenched the two films, and PET-MAD relaxed them, and then, with every mass set to 25 u, melted the middle of the stack at 5000 K, held it at 3200 K for 4.5 ps, cooled it to 1400 K in 9 ps and then to 100 K, and relaxed it. r²SCAN at 500 eV (PAW, Γ point, dipole correction) then relaxed it for up to 12 steps, towards 0.12 eV/Å. Atoms tagged 0 stayed where the potentials put them, and those tagged 2 moved as one body. The undoped stacks' and crystalline oxides' values were calculated beforehand in the DFT code, with the same PAW files. A threshold shift is the vacuum step of a blank, which is the same stack with a layer of HfO₂, less this stack's. The blank's layer has as many cations as this one. What HSE06 adds to the blank is taken from a blank with eight. No cell was tested for whether bonds still join the silica to the hafnia.", "check_against_measurements": "At this dose the method failed its check. With La, Al and Y, mean shifts from the blank were 0.165 V off, where predicting no shift gives 0.166, though the three came out in the measured order. From the stack with no layer, which wasn't the check's zero, they were 0.05 V off. The measured values were interpolated or scaled from other doses, and the other elements and quantities are unchecked at this one. No measured shift was compared for Ac. No measured shift was compared for Ce.", "limits": "There is no silicon channel, gate metal or fixed charge, and the layer was put at the interface by hand. The potentials have no explicit long-range electrostatics. PET-MAD's energies favour large dipoles more than r²SCAN's do, so it probably exaggerates differences between layers. The slab's free faces can set its gap. The melt's height is fixed by an assumed volume for each oxide, which the added thickness mostly repeats.", "note": "This is one small glass. Its step scatters from glass to glass by 0.6 to 1.2 V, depending on the layer, so only the mean of many is a prediction. A state's shares are as the DFT code divides it among the atoms, and another division would give other shares.", "zero_of_the_shifts": "The blank only adds HfO₂ to HfO₂, which should shift nothing, yet its vacuum step lies 0.21 ± 0.05 V from that of the stack with no layer, for an unknown cause. So the zero of these shifts is unsure by about that much, and those from the blank were mostly more negative than the measured ones.", "threshold_shift_of_all_cells_V": {"mean": -0.385, "standard_error": 0.079, "cells": 124, "mean_from_the_stack_with_no_layer": -0.179}, "r2SCAN": {"vacuum_step_hafnia_less_silica_eV": -1.306, "slab_gap_eV": 1.345, "highest_filled_state_shares": {"Si": 0.04, "O": 0.95, "Hf": 0.01, "Ce": 0.0, "Ac": 0.01}, "lowest_empty_state_shares": {"Si": 0.0, "O": 0.05, "Hf": 0.0, "Ce": 0.95, "Ac": 0.0}, "threshold_shift_V": -0.652, "largest_force_left_eV_per_angstrom": 0.077, "dopants": {"Ac": {"effective_coordination_number": 5.91, "oxygen_bond_angstrom": 2.544, "share_of_its_oxygens_on_Si": 0.36, "share_of_its_oxygens_on_Hf": 0.71}, "Ce": {"effective_coordination_number": 5.79, "oxygen_bond_angstrom": 2.298, "share_of_its_oxygens_on_Si": 0.0, "share_of_its_oxygens_on_Hf": 1.0}}, "Si_O_Si_bridges": 43, "oxygens_on_one_Si": 10, "O_O_bonds": 0}, "structure_from_the_learned_potentials": {"cell_angstrom": [10.5, 10.5, 28.0], "elements": "Si Si Si O Si O Si O O O O Si Si Si Si O O Si O Si Si O O Si O Si O O Si O O Si O Si O Si Si O Si Si Si O O O O O O O O Si O O O O Si O O O O O O O O O O O O O O O O O O Hf Hf O O O O O O O O O Hf O O O O O O O O Hf O O O Hf O Hf O O Hf O Hf Hf Hf O O O Hf O O Hf Hf O O Hf O O Hf Hf O O O Hf Hf O O Hf Hf O Hf O O O O Hf Hf O O Hf O O Ce O O O O Ce O O O Ac Ac", "tags": "10111100011101110101110110100110100001000111000001010100100100000101011121111211211122212221211122121122112222222211222211212111121121211212122111111111111", "positions_angstrom": [[1.02, 6.421, 13.248], [4.583, 10.281, 6.126], [3.265, 5.547, 11.238], [1.318, 1.922, 11.823], [7.411, 7.34, 10.638], [8.285, 3.929, 10.084], [7.96, 3.932, 8.512], [3.571, 0.845, 5.368], [2.392, 4.998, 7.63], [10.437, 3.176, 16.921], [6.146, 6.869, 9.717], [5.522, 6.862, 13.024], [2.43, 1.911, 5.885], [2.484, 0.983, 11.259], [4.748, 2.761, 10.615], [2.695, 0.757, 9.673], [4.439, 0.126, 7.729], [1.286, 6.784, 16.414], [9.932, 1.533, 7.384], [7.776, 3.333, 11.505], [8.316, 10.266, 11.048], [2.022, 5.445, 12.348], [4.771, 2.489, 8.906], [0.673, 9.08, 11.503], [3.826, 4.077, 10.857], [3.667, 1.329, 8.53], [2.979, 6.355, 9.856], [2.744, 3.464, 5.457], [8.448, 7.494, 6.683], [7.001, 6.993, 12.193], [7.208, 0.067, 12.135], [3.612, 7.319, 6.413], [7.68, 4.436, 12.65], [7.721, 10.218, 5.944], [0.664, 5.128, 5.764], [2.115, 6.365, 8.461], [6.062, 6.389, 8.151], [8.802, 2.191, 11.987], [2.249, 4.91, 6.005], [8.604, 1.15, 8.238], [9.87, 1.815, 5.78], [4.006, 1.59, 11.562], [0.311, 8.568, 10.02], [8.85, 6.637, 10.295], [9.361, 3.34, 5.443], [0.924, 1.578, 5.316], [7.606, 2.42, 8.053], [9.434, 7.773, 7.96], [8.337, 8.736, 5.642], [10.013, 7.304, 9.362], [4.711, 6.505, 7.291], [6.233, 2.834, 11.195], [7.852, 10.403, 7.557], [7.805, 8.879, 10.362], [9.651, 4.77, 6.186], [9.295, 4.494, 7.759], [0.62, 6.204, 9.032], [6.132, 10.405, 5.599], [3.072, 6.178, 5.357], [4.078, 2.839, 15.406], [4.128, 8.732, 5.827], [7.008, 7.414, 7.376], [8.808, 6.131, 5.852], [6.715, 4.896, 8.141], [2.352, 7.602, 7.422], [10.089, 5.747, 13.492], [8.712, 0.802, 5.201], [2.009, 9.97, 11.739], [2.51, 1.845, 7.512], [8.759, 0.727, 9.792], [4.417, 6.341, 11.998], [7.834, 4.519, 15.509], [8.711, 1.758, 22.726], [4.065, 8.94, 17.147], [0.916, 10.433, 18.679], [5.722, 3.568, 17.152], [5.284, 0.195, 17.088], [8.681, 3.509, 20.771], [7.884, 10.313, 16.615], [1.645, 6.419, 14.792], [1.026, 8.744, 22.799], [5.065, 8.753, 19.072], [7.662, 5.544, 18.465], [5.22, 5.169, 19.204], [4.835, 5.246, 21.256], [8.714, 8.75, 22.735], [8.678, 10.498, 20.779], [0.266, 1.744, 19.179], [5.955, 3.5, 20.959], [3.465, 1.751, 22.738], [8.684, 7.008, 20.77], [2.197, 8.037, 16.927], [0.711, 7.003, 20.97], [6.74, 3.707, 18.903], [5.856, 5.682, 14.128], [1.557, 5.34, 17.096], [3.467, 8.742, 22.726], [7.425, 7.0, 22.352], [5.301, 1.931, 19.121], [10.091, 5.254, 21.257], [2.57, 2.926, 17.748], [8.14, 7.782, 14.7], [7.42, 3.504, 22.352], [3.432, 6.98, 20.778], [6.016, 6.924, 18.581], [9.256, 6.968, 18.59], [10.091, 8.749, 21.268], [3.426, 0.003, 20.781], [3.426, 3.491, 20.772], [3.465, 5.237, 22.732], [10.092, 1.752, 21.264], [1.024, 1.752, 22.794], [1.022, 5.252, 22.79], [7.422, 0.002, 22.36], [10.26, 1.441, 13.08], [7.658, 8.182, 18.374], [0.703, 3.502, 20.973], [2.176, 10.498, 22.369], [6.276, 8.747, 22.783], [0.704, 10.499, 20.986], [0.891, 3.664, 18.529], [9.3, 9.108, 15.598], [6.27, 5.251, 22.781], [0.565, 8.916, 14.722], [8.712, 5.258, 22.722], [8.166, 5.804, 14.01], [4.266, 2.012, 17.352], [9.976, 2.926, 14.354], [0.111, 10.402, 16.889], [2.174, 6.994, 22.362], [5.905, 3.843, 15.168], [10.27, 5.269, 19.166], [4.834, 1.751, 21.261], [7.838, 2.121, 18.186], [6.272, 1.757, 22.785], [10.188, 7.225, 16.745], [3.707, 9.722, 15.319], [4.843, 8.746, 21.259], [1.787, 10.162, 15.557], [5.95, 0.001, 20.975], [2.659, 0.104, 17.668], [2.175, 3.498, 22.36], [5.957, 6.996, 20.961], [1.479, 1.25, 14.499], [8.727, 2.157, 15.985], [9.11, 0.326, 14.449], [6.756, 2.127, 14.824], [0.885, 7.771, 12.402], [5.14, 7.297, 16.888], [6.975, 0.023, 18.546], [9.842, 10.033, 11.858], [10.324, 8.746, 19.155], [5.198, 8.268, 13.614], [6.21, 10.24, 14.198], [1.693, 3.617, 15.182]]}, "structure_after_r2SCAN": {"cell_angstrom": [10.5, 10.5, 28.0], "elements": "Si Si Si O Si O Si O O O O Si Si Si Si O O Si O Si Si O O Si O Si O O Si O O Si O Si O Si Si O Si Si Si O O O O O O O O Si O O O O Si O O O O O O O O O O O O O O O O O O Hf Hf O O O O O O O O O Hf O O O O O O O O Hf O O O Hf O Hf O O Hf O Hf Hf Hf O O O Hf O O Hf Hf O O Hf O O Hf Hf O O O Hf Hf O O Hf Hf O Hf O O O O Hf Hf O O Hf O O Ce O O O O Ce O O O Ac Ac", "tags": "10111100011101110101110110100110100001000111000001010100100100000101011121111211211122212221211122121122112222222211222211212111121121211212122111111111111", "positions_angstrom": [[1.12, 6.608, 13.095], [4.583, 10.281, 6.126], [3.367, 5.66, 11.19], [1.334, 2.158, 11.491], [7.449, 7.468, 10.572], [8.23, 4.102, 10.094], [7.96, 3.932, 8.512], [3.571, 0.845, 5.368], [2.392, 4.998, 7.63], [10.756, 3.7, 16.664], [6.192, 6.897, 9.707], [5.572, 7.153, 12.947], [2.43, 1.911, 5.885], [2.501, 1.119, 11.182], [4.773, 2.838, 10.579], [2.764, 0.672, 9.661], [4.439, 0.126, 7.729], [1.604, 7.184, 16.199], [9.932, 1.533, 7.384], [7.739, 3.507, 11.526], [8.334, 10.361, 11.001], [2.109, 5.55, 12.283], [4.771, 2.489, 8.906], [0.687, 9.254, 11.41], [3.92, 4.196, 10.814], [3.667, 1.329, 8.53], [3.05, 6.434, 9.806], [2.744, 3.464, 5.457], [8.448, 7.494, 6.683], [7.083, 7.152, 12.142], [7.258, 0.293, 12.05], [3.612, 7.319, 6.413], [7.5, 4.552, 12.747], [7.721, 10.218, 5.944], [0.664, 5.128, 5.764], [2.115, 6.365, 8.461], [6.062, 6.389, 8.151], [8.854, 2.44, 11.946], [2.249, 4.91, 6.005], [8.604, 1.15, 8.238], [9.87, 1.815, 5.78], [3.992, 1.724, 11.531], [0.356, 8.745, 9.907], [8.925, 6.811, 10.347], [9.361, 3.34, 5.443], [0.924, 1.578, 5.316], [7.606, 2.42, 8.053], [9.434, 7.773, 7.96], [8.337, 8.736, 5.642], [10.074, 7.416, 9.362], [4.711, 6.505, 7.291], [6.248, 2.908, 11.177], [7.852, 10.403, 7.557], [7.757, 9.015, 10.285], [9.651, 4.77, 6.186], [9.295, 4.494, 7.759], [0.647, 6.263, 9.096], [6.132, 10.405, 5.599], [3.072, 6.178, 5.357], [4.428, 3.172, 15.121], [4.128, 8.732, 5.827], [7.008, 7.414, 7.376], [8.808, 6.131, 5.852], [6.715, 4.896, 8.141], [2.352, 7.602, 7.422], [10.176, 5.977, 13.353], [8.712, 0.802, 5.201], [1.956, 10.189, 11.788], [2.51, 1.845, 7.512], [8.834, 0.813, 9.779], [4.496, 6.443, 11.997], [8.092, 4.923, 15.343], [9.15, 2.308, 22.488], [4.347, 9.427, 16.998], [1.206, 10.975, 18.432], [6.03, 4.027, 16.866], [5.607, 0.663, 16.902], [9.12, 4.059, 20.533], [8.222, 10.72, 16.475], [1.81, 6.742, 14.586], [1.465, 9.294, 22.561], [5.435, 9.277, 18.863], [8.021, 6.066, 18.224], [5.586, 5.708, 18.946], [5.274, 5.796, 21.018], [9.153, 9.3, 22.497], [9.117, 11.047, 20.541], [0.583, 2.288, 18.926], [6.394, 4.049, 20.721], [3.904, 2.3, 22.5], [9.123, 7.558, 20.532], [2.543, 8.439, 16.631], [1.15, 7.552, 20.732], [7.052, 4.229, 18.602], [5.977, 6.122, 14.153], [1.948, 5.78, 16.913], [3.906, 9.291, 22.488], [7.864, 7.549, 22.114], [5.665, 2.463, 18.889], [10.53, 5.804, 21.019], [2.886, 3.331, 17.455], [8.379, 8.16, 14.564], [7.858, 4.054, 22.114], [3.871, 7.53, 20.54], [6.396, 7.459, 18.336], [9.612, 7.465, 18.398], [10.53, 9.299, 21.03], [3.864, 0.553, 20.543], [3.865, 4.04, 20.534], [3.904, 5.787, 22.494], [10.53, 2.302, 21.026], [1.463, 2.302, 22.556], [1.46, 5.802, 22.552], [7.861, 0.551, 22.122], [10.407, 1.723, 12.876], [8.029, 8.711, 18.203], [1.142, 4.052, 20.735], [2.615, 11.047, 22.131], [6.714, 9.297, 22.545], [1.143, 11.049, 20.748], [1.25, 4.2, 18.238], [9.606, 9.491, 15.416], [6.709, 5.8, 22.543], [0.838, 9.302, 14.491], [9.15, 5.808, 22.484], [8.289, 6.218, 13.866], [4.621, 2.497, 17.099], [10.27, 3.241, 14.121], [0.421, 10.863, 16.626], [2.613, 7.543, 22.124], [6.238, 4.15, 14.817], [10.663, 5.808, 18.935], [5.273, 2.301, 21.023], [8.162, 2.605, 17.955], [6.711, 2.306, 22.547], [10.529, 7.659, 16.548], [4.025, 10.183, 15.156], [5.282, 9.295, 21.021], [2.075, 10.55, 15.311], [6.389, 0.55, 20.737], [2.946, 0.521, 17.475], [2.614, 4.048, 22.122], [6.396, 7.546, 20.723], [1.758, 1.592, 14.208], [9.055, 2.561, 15.786], [9.358, 0.656, 14.288], [7.137, 2.407, 14.727], [0.977, 7.904, 12.206], [5.555, 7.903, 16.645], [7.31, 0.517, 18.337], [9.835, 10.124, 11.8], [10.697, 9.267, 18.919], [5.246, 8.621, 13.322], [6.405, 10.489, 14.185], [2.034, 3.967, 14.9]]}, "run_times": ["melt and quench of 2 cells with the learned potential PET-MAD, 64 runs (155 atoms): 1,849 to 4,348 s each on 4 vCPUs (AMD EPYC, Intel Xeon).", "r²SCAN relaxation, 128 runs (155 atoms): 403 to 8,822 s each on 16 vCPUs (AMD EPYC, Intel Xeon).", "HSE06 single point, 4 runs (155 atoms): 722 to 1,228 s each on 16 vCPUs (AMD EPYC, Intel Xeon)."]}